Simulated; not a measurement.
{"molecule": "PH2(SH)", "what": "The cross section and rate for the ionisation of (sulfanyl)phosphine by electrons, with its polarisability, in the gas", "formula": "H3PS", "ligands": {"SH": "sulfanyl"}, "about": "Each species is calculated as one molecule in vacuum, in its lowest form found. Molecules are chosen to fill series, and some have never been made.", "series": ["The ions of MH2(SH), in the gas", "The ions of PH2X, in the gas", "The ions of PH₃₋ₙ(SH)ₙ, in the gas"], "method": {"structure": "The lowest form found of the neutral, a singlet, from starts that the learned potential OrbMol-v2 proposed. It was relaxed in ωB97X-D3(BJ), in PySCF.", "cross_section": "The binary-encounter-Bethe (BEB) model of Kim and Rudd (Phys. Rev. A 50, 3954), a formula with no fitted constant, on the binding and kinetic energies of Hartree–Fock orbitals from PySCF 2.15.1. Those are in def2-TZVP. The level with the largest share (96%) of the orbital that ωB97X-D3(BJ)'s ion lacks is moved to ωB97M-V's vertical ionisation energy, as is any that lies above that, and the others keep Hartree–Fock's energies, which are often too deep. The rates depend strongly on those levels, so they're rougher than the peak. It's the total over all the ions that a collision gives, but leaves out excitation followed by autoionisation. Orbitals of like energies are listed together. Atoms beyond Ne have that basis uncontracted, and SBKJC core potentials, after Huo and Kim (Chem. Phys. Lett. 319, 576). Ionisation from those cores is left out.", "on_G₀W₀'s_levels": "The same sum, on ωB97X-D3(BJ)'s orbitals in that basis, with their binding energies from PySCF's G₀W₀ (density-fitted, by analytic continuation), and with no level moved. Each estimates a band of the photoelectron spectrum, without spin–orbit coupling, though beyond about 20 eV a real band often breaks up into satellites. Levels that DFT puts deeper than 40 eV only keep DFT's energies, and are marked so. A level's make-up is Löwdin's, in the free atoms' orbitals.", "dipole_and_polarisability": "ωB97M-V without its VV10 term, in PySCF, with all electrons in x2c-TZVPPall and diffuse functions. The polarisability is the electronic part alone, from the dipole in small static fields."}, "checks_against_measurements": ["On 13 measured peak cross sections of main-group molecules (etchants, CO2 and halides of Si, Ga, Ge and Sn), BEB on Hartree–Fock's levels is off by a mean of 1.54 Å² (20.6%), and it misses the limits that were set beforehand (20% in values, 50% in their differences, and 85% of those with the right sign). Its mean signed error is -9.8%, and its largest is 3.71 Å². Its differences between related molecules are 38% off, and 10 of the 11 that are clearly not zero have the right sign. On those 13, BEB on G₀W₀'s levels is off by 22.7%, and misses the limits too. On 7 more (alcohols, oxides of nitrogen and C2H2), which are too few to judge, the two are off by 12.5% and 20.6%, or 16.1% and 19.5% with a rough value for SiMe4.", "The rates, and the cross sections away from the peak, aren't checked.", "On 240 measured photoelectron bands up to 20 eV, of 50 small closed-shell molecules with no metal (matched in order), G₀W₀ is off by a mean of 0.24 eV (1.6%) and at most 1.0 eV, which passes the limit of 3% that was set beforehand. On 58 measured first bands of closed shells, many with heavy atoms, G₀W₀ is off by a mean of 0.15 eV (1.3%) and at most 0.5 eV, which passes the limit of 3% that was set beforehand. Radicals' aren't checked.", "On 16 measured polarisabilities (of hydrides, halides, three metallocenes and OsO4), ωB97M-V is off by a mean of 0.31 Å³ (3.6%), which passes the limit of 6% that was set beforehand, as do its trends. It had no case like this one, so this counts as unchecked."], "vertical_ionisation_energy_eV": {"ωB97M-V": 9.88, "PBE0-D3(BJ)": 9.8, "r²SCAN-D4": 9.75, "B2GP-PLYP-D3(BJ)": 9.83, "CCSD(T)": 9.94}, "Hartree–Fock_orbitals_[binding_eV,kinetic_eV,electrons]": [[10.2, 16.3, 2], [10.3, 19.0, 2, "moved to the ionisation energy"], [13.6, 17.3, 2], [14.9, 16.1, 2], [15.0, 18.4, 2], [22.2, 12.3, 2], [27.2, 10.4, 2]], "BEB_cross_section_Å²": {"10 eV": 0.0208, "12 eV": 0.71, "15 eV": 1.83, "20 eV": 4.01, "30 eV": 6.62, "50 eV": 8.34, "70 eV": 8.4, "100 eV": 7.81, "200 eV": 5.78, "500 eV": 3.21, "1000 eV": 1.9}, "its_peak": {"eV": 60, "Å²": 8.47}, "BEB_rate_coefficient_for_Maxwellian_electrons_m³_per_s": {"kT = 2 eV": {"value": 3.3e-16, "with_the_methods'_highest_and_lowest_ionisation_energies": [3.2e-16, 3.4e-16]}, "kT = 3 eV": {"value": 2.5e-15, "with_the_methods'_highest_and_lowest_ionisation_energies": [2.4e-15, 2.5e-15]}, "kT = 5 eV": {"value": 1.5e-14, "with_the_methods'_highest_and_lowest_ionisation_energies": [1.5e-14, 1.5e-14]}, "kT = 10 eV": {"value": 6.9e-14, "with_the_methods'_highest_and_lowest_ionisation_energies": [6.8e-14, 6.9e-14]}}, "on_G₀W₀'s_levels": {"G₀W₀_levels_[binding_eV,kinetic_eV,electrons,make-up]": [[10.0, 19.2, 2, "90% S 3p"], [10.1, 16.7, 2, "60% P 3p"], [13.1, 17.4, 2, "44% S 3p, 33% P 3p"], [14.2, 16.0, 2, "45% H 1s, 45% P 3p"], [14.4, 18.4, 2, "52% S 3p, 26% H 1s"], [20.0, 12.5, 2, "40% P 3s, 32% H 1s"], [23.6, 10.4, 2, "56% S 3s"]], "BEB_cross_section_Å²": {"10 eV": 0.000332, "12 eV": 0.689, "15 eV": 1.95, "20 eV": 4.22, "30 eV": 7.09, "50 eV": 8.86, "70 eV": 8.89, "100 eV": 8.23, "200 eV": 6.07, "500 eV": 3.36, "1000 eV": 1.98}, "its_peak": {"eV": 60, "Å²": 8.97}, "BEB_rate_coefficient_for_Maxwellian_electrons_m³_per_s": {"kT = 2 eV": 3.3e-16, "kT = 3 eV": 2.6e-15, "kT = 5 eV": 1.5e-14, "kT = 10 eV": 7.3e-14}, "agreement": "Its first level, at 10.00 eV, is 1% above ωB97M-V's vertical ionisation energy without its spin–orbit shift. Its peak is 6% above that on Hartree–Fock's levels, and its rate at kT = 3 eV is 3% above theirs."}, "in_ωB97M-V": {"dipole_moment_D": 0.54, "mean_polarisability_Å³": 7.53}, "atoms_in_ωB97X-D3(BJ)_Å": "P 0.000 0.000 0.000; H 1.105 0.518 0.714; H -0.492 1.280 -0.344; S 1.002 -0.409 -1.811; H 0.497 -1.641 -1.939", "run_times": ["ωB97X-D3(BJ) relaxations of a neutral species, with its vibrations, and its single points in four functionals and with spin–orbit coupling, and its ions at that structure, its Hartree–Fock orbitals and its dipole in small fields, in PySCF (5 atoms): 74 s on 4 vCPUs (AMD EPYC).", "ωB97X-D3(BJ) single points of a neutral and its cation, with the neutral's Hartree–Fock orbitals and G0W0 levels, in PySCF (5 atoms): 19 s on 4 vCPUs (AMD EPYC)."]}